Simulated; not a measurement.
{"formula": "Sc6RhAl5", "space_group": "Cmmm", "property": "plasma frequency and Fermi velocity", "method": {"name": "r²SCAN", "program": "The DFT code and BoltzTraP2 26.3.1", "known_error": "In our tests on 28 metals, its plasma frequencies missed the measured ones by 13% in the median and were mostly too high, most of all in the magnets Fe and FeSn, at 1.7 and 2.6 times the measured."}, "notes": ["BoltzTraP2 interpolated the bands from 2620 irreducible k-points. The sums over the Fermi surface are at 300 K, without spin–orbit coupling. The plasma frequency is Drude's, unscreened. All electrons are taken to have one mean free path λ, which isn't calculated. Correlations that make electrons heavier are left out."], "structure": {"cell": {"a": 4.756, "b": 14.252, "c": 6.651}, "sites": [["Sc", "4k", 0, 0, 0.2452], ["Sc", "8n", 0, 0.3376, 0.2449], ["Rh", "2b", 0.5, 0, 0], ["Al", "2c", 0.5, 0, 0.5], ["Al", "4i", 0, 0.1676, 0], ["Al", "4j", 0, 0.1706, 0.5]], "relaxed_in": "r²SCAN", "starting_structure": "a calculated one from the Alexandria database"}, "values": {"plasma_frequency_eV": 2.19, "rms_fermi_velocity_1e5_m_per_s": 3.11, "resistivity_times_mean_free_path_1e-16_ohm_m2": 33.6, "lowest_plasma_frequency_eV": 1.97, "highest_plasma_frequency_eV": 2.3, "resistivity_times_mean_free_path_along_best_axis_1e-16_ohm_m2": 29.7, "resistivity_times_mean_free_path_along_worst_axis_1e-16_ohm_m2": 42.2}, "ground_state": {"method": "r²SCAN", "program": "dft", "energy_above_hull_meV_per_atom": 41, "magnetic_order": "none"}, "notes_on_the_results": {"notes": ["The plasma frequency is 2.30 eV along a, 2.28 along c and 1.97 along b, with a root mean square of 2.19. On their own k-mesh, these sums have 0.36 states per eV and atom at the Fermi level.", "The resistivity times λ is 29.7 × 10⁻¹⁶ Ω m² along c, 31.3 along a and 42.2 along b, with a harmonic mean of 33.6."]}, "run_times": {"this_property": ["r²SCAN single point with band energies, 10 runs (12 atoms, 192 k-points): from 8 s (bands at 70 k-points) to 37 s (bands at 1,310 k-points) on 16 vCPUs (AMD EPYC), summing to 3.2 min.", "BoltzTraP2, band interpolation and Boltzmann transport, 5 runs (12 atoms): from 3 s (7 bands, 70 irreducible k-points) to 44 s (7 bands, 2,620 irreducible k-points) on 4 vCPUs (AMD EPYC), summing to 62 s.", "Together these used 56 vCPU-minutes."]}}